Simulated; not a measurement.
{"formula": "MoSe2", "space_group": "P6_3/mmc", "property": "shifts of the vibrations at Γ with pressure", "method": {"name": "harmonic modes at Γ, from force constants by displacements in r²SCAN+rVV10, in cells with 2% less and more volume, with the shape and atoms relaxed", "program": "The DFT code, with our own scripts for the modes and their slopes", "known_error": "In our tests on 14 insulators without moments, half of 62 measured slopes, all under 10 cm⁻¹ per GPa, were met within 0.4, and nine in ten within 1.1."}, "notes": ["A Grüneisen parameter is −d ln ν/d ln V, and a slope is that times the frequency over the bulk modulus, both at zero pressure and 0 K.", "Under 50 cm⁻¹ neither a Grüneisen parameter nor a slope counts as a value, since a small error in the forces can change them much.", "In our tests, two codes' Grüneisen parameters differed by up to 0.15 for lines above 170 cm⁻¹, and mostly by up to 0.4 for those from 90 to 150, and none under 90 was compared. For a line near 90 cm⁻¹ that pressure softens fast, they were −5.9 and −4.4.", "Polar modes are taken at their transverse frequencies."], "caution": "The crystal's structure or ground state is in some doubt; see the notes after the results.", "values": {"highest_mode_slope_cm-1_per_GPa": 2.2, "highest_mode_gruneisen_parameter": 0.24, "least_gruneisen_parameter_of_modes_from_50_cm-1": 0.17, "modes": [{"frequency_cm-1": 25, "symmetry": "E2g", "allowed_in": "Raman", "gruneisen_parameter": null, "slope_cm-1_per_GPa": null, "kinetic_energy_and_motion": "Se 62%, Mo 38%"}, {"frequency_cm-1": 44, "symmetry": "B1g", "allowed_in": "neither Raman nor infrared", "gruneisen_parameter": null, "slope_cm-1_per_GPa": null, "kinetic_energy_and_motion": "Se 62%, Mo 38%"}, {"frequency_cm-1": 168, "symmetry": "E2u", "allowed_in": "neither Raman nor infrared", "gruneisen_parameter": 0.2, "slope_cm-1_per_GPa": 1.0, "kinetic_energy_and_motion": "Se 100%"}, {"frequency_cm-1": 170, "symmetry": "E1g", "allowed_in": "Raman", "gruneisen_parameter": 0.34, "slope_cm-1_per_GPa": 1.5, "kinetic_energy_and_motion": "Se 100%"}, {"frequency_cm-1": 243, "symmetry": "B2u", "allowed_in": "neither Raman nor infrared", "gruneisen_parameter": 0.17, "slope_cm-1_per_GPa": 1.1, "kinetic_energy_and_motion": "Se 100%"}, {"frequency_cm-1": 248, "symmetry": "A1g", "allowed_in": "Raman", "gruneisen_parameter": 0.45, "slope_cm-1_per_GPa": 2.9, "kinetic_energy_and_motion": "Se 100%"}, {"frequency_cm-1": 287, "symmetry": "E2g", "allowed_in": "Raman", "gruneisen_parameter": 0.23, "slope_cm-1_per_GPa": 1.7, "kinetic_energy_and_motion": "Mo 62%, Se 38%; stretches Mo–Se"}, {"frequency_cm-1": 287, "symmetry": "E1u", "allowed_in": "infrared", "gruneisen_parameter": 0.24, "slope_cm-1_per_GPa": 1.8, "kinetic_energy_and_motion": "Mo 62%, Se 38%; stretches Mo–Se"}, {"frequency_cm-1": 352, "symmetry": "A2u", "allowed_in": "infrared", "gruneisen_parameter": 0.18, "slope_cm-1_per_GPa": 1.6, "kinetic_energy_and_motion": "Mo 62%, Se 38%; stretches Mo–Se"}, {"frequency_cm-1": 355, "symmetry": "B1g", "allowed_in": "neither Raman nor infrared", "gruneisen_parameter": 0.24, "slope_cm-1_per_GPa": 2.2, "kinetic_energy_and_motion": "Mo 62%, Se 38%; stretches Mo–Se"}], "bulk_modulus_GPa": 39, "percent_change_of_axes_for_1_percent_of_volume": {"a": 0.13, "c": 0.74}}, "measured": ["Measured: bulk modulus 45.7 GPa.", "Measured: bulk modulus 45.7 GPa (2H, high-pressure X-ray diffraction)."], "structure": {"cell": {"a": 3.305, "c": 13.092}, "sites": [["Mo", "2c", "1/3", "2/3", 0.25], ["Se", "4f", "1/3", "2/3", 0.6234]], "relaxed_in": "r²SCAN+rVV10", "starting_structure": "a calculated one from the Materials Project"}, "ground_state": {"method": "r²SCAN+rVV10", "program": "dft", "energy_above_hull_meV_per_atom": 0, "magnetic_order": "none"}, "notes_on_the_results": {"notes": ["A separate calculation of its harmonic spectrum, by frozen waves, found no imaginary mode at its own wavevectors.", "The remaining notes are on the crystal's structure and ground state.", "At its size, the gap in r²SCAN+rVV10 is typically 20 to 40% too narrow, by our tests, and can be under half the real one."]}, "run_times": {"this_property": ["r²SCAN+rVV10 relaxation in a fixed cell, 7 runs (6 atoms, 363 k-points): from 7 s (1 step) to 22 s (4 steps) on 4 vCPUs (AMD EPYC), summing to 90 s.", "r²SCAN+rVV10 finite-difference Γ-point phonons with their ground state, 4 runs (6 atoms): from 23 s (300 k-points) to 58 s (900 k-points) on 16 vCPUs (AMD EPYC), summing to 2.7 min.", "Together these used 49 vCPU-minutes."]}}